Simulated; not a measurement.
{"formula": "C10H10ClNO4", "space_group": "P2_1/m", "property": "effective masses", "method": {"name": "r²SCAN+rVV10 without spin–orbit coupling or phonons, as the bare bands' conductivity masses, averaged over each edge's carriers at 300 K", "program": "The DFT code and BoltzTraP2 26.3.1"}, "notes": ["A carrier's mass is the harmonic mean over directions.", "The distance to the next band is the least at one k-point, among the states within 0.1 eV of the edge.", "Values are capped at 50 mₑ. A heavier mass is only rough, and the interpolation's noise can make it far too light.", "Coordinates of k are in the reciprocal axes of the conventional cell.", "The remaining notes are on the crystal's structure and ground state.", "In a crystal of molecules, the gap in r²SCAN+rVV10 was typically 35 to 45% narrower than by G₀W₀ in our tests."], "caution": "Some of these results are doubtful; see the notes after them.", "structure": {"cell": {"a": 3.747, "b": 9.277, "c": 14.261, "beta": 90.45}, "sites": [["C", "2e", 0.0415, 0.25, 0.2189], ["C", "2e", 0.7617, 0.25, 0.0406], ["C", "4f", 0.0302, 0.6195, 0.8247], ["C", "4f", 0.1728, 0.6195, 0.9149], ["C", "4f", 0.1954, 0.1777, 0.5645], ["C", "4f", 0.3786, 0.0754, 0.6289], ["H", "2e", -0.0158, 0.25, 0.3615], ["H", "2e", 0.5683, 0.25, 0.7009], ["H", "4f", 0.0295, 0.0186, 0.2104], ["H", "4f", 0.0376, 0.1235, 0.5109], ["H", "4f", 0.232, 0.5185, 0.9495], ["H", "4f", 0.3469, 0.1599, 0.3294], ["O", "4f", 0.344, 0.5561, 0.6122], ["O", "4f", 0.4359, 0.6214, 0.3012], ["N", "2e", 0.187, 0.25, 0.3139], ["Cl", "2e", 0.6011, 0.25, 0.9259]], "relaxed_in": "r²SCAN+rVV10", "starting_structure": "a measured one from the Crystallography Open Database"}, "values": {"electron_mass_mₑ": 7.4, "electron_masses_by_direction_mₑ": {"along b": 2.5, "at 2° from a": "over 50", "at 2° from the normal to the ab plane": "over 50"}, "electron_density_of_states_mass_mₑ": 10, "effective_density_of_conduction_states_at_300_K_per_cm3": 8.1e+20, "conduction_bottom_at": "zone-boundary point k = (0.5, 0, 0)", "distance_to_the_next_conduction_band_eV": 0.11, "hole_mass_mₑ": 14, "hole_masses_by_direction_mₑ": {"along a": 5.9, "along b": 33, "along c": "over 50"}, "hole_density_of_states_mass_mₑ": 16, "effective_density_of_valence_states_at_300_K_per_cm3": 1.6e+21, "valence_top_at": "near k = (0.2, 0, 0.14)", "distance_to_the_next_valence_band_eV": 0.0}, "ground_state": {"method": "r²SCAN+rVV10", "program": "dft", "energy_above_hull_meV_per_atom": 229, "magnetic_order": "none"}, "notes_on_the_results": {"notes": ["Electrons, whose edge lies at the zone-boundary point k = (0.5, 0, 0): 2.53 mₑ along b, 120 at 2° from a and 1600 at 2° from the normal to the ab plane, with a harmonic mean of 7.43. Their density-of-states mass, with all bands and valleys, is 10.2 mₑ. At the edge's own wavevector, the next band lies 0.32 eV higher. Among the states within 0.1 eV of the edge, that vertical distance falls to about 0.11 eV.", "Holes, whose edge lies at a point near k = (0.2, 0, 0.14): 5.89 mₑ along a, 32.9 along b and 130 along c, with a harmonic mean of 14.4. Their density-of-states mass, with all bands and valleys, is 16.2 mₑ. At the edge's own wavevector, the next band lies 0.06 eV lower. Among the states within 0.1 eV of the edge, that vertical distance falls to zero.", "HSE06 puts the valence top at Γ, so the holes' masses may differ from these.", "A check of the slopes at some points suggests that the interpolation makes the holes about 12% too heavy.", "The remaining notes are on the crystal's structure and ground state.", "Its volume ends 6% smaller than in the measured structure from which it began. The calculation leaves out thermal and zero-point expansion."], "on_the_method": {"known_error": "We have no test on crystals of molecules or on bands as narrow as its electrons' and holes', whose masses depend strongly on the functional, and whose real carriers often hop as small polarons."}}, "run_times": {"this_property": ["r²SCAN+rVV10 single point with band energies, 6 runs (52 atoms, 20 k-points): from 10 s (bands at 2 k-points) to 66 s (bands at 320 k-points) on 16 vCPUs (Intel Xeon), summing to 4.3 min.", "BoltzTraP2, band interpolation and Boltzmann transport (52 atoms, 8 bands, 540 irreducible k-points): 6 s on 4 vCPUs (AMD EPYC).", "Together these used 69 vCPU-minutes."]}}